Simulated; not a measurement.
{"material": "amorphous C₄₃H₂₆B₂₃Si₈ at 2.093 g/cm³", "nominal_atomic_percent": {"B": 23.0, "C": 43.0, "H": 26.0, "Si": 8.0}, "how_its_cells_were_made": "Learned potentials (NEPs) cooled 6 melts of about 122 atoms (starting temperature 3500 to 4000 K) at 7.9 to 30 K/ps, at the stated density. Of several coolings of each, the amorphous one of lowest energy was annealed by the learned potential PET-MAD. The amorphous ones were 6 from the NEP fitted to PBEsol. VASP, in r²SCAN+rVV10 without spin, then relaxed each glass's atoms at 0 K. Springs hindered gas molecules from forming while it was hot. The density is an input. So fast a quench leaves far more dangling bonds than a real film has, and the composition may really crystallise or unmix.", "cell": "Number 4 of 6. One cell's values scatter about the glass's.", "atoms_in_the_cell": {"B": 29, "C": 52, "H": 31, "Si": 9}, "structure": {"method": "A learned potential's quench, last relaxed in r²SCAN+rVV10 by our DFT code.", "cubic_cell_side_angstrom": 9.898, "positions_angstrom": {"B": [[9.36, 2.21, 3.76], [8.58, 0.42, 0.2], [9.46, 2.07, 9.45], [4.79, 6.44, 9.75], [3.62, 1.64, 8.41], [5.12, 1.12, 2.73], [1.24, 1.16, 9.01], [1.15, 2.57, 1.57], [5.14, 7.45, 6.4], [7.05, 2.31, 1.97], [1.7, 6.01, 8.42], [7.95, 4.08, 7.98], [1.94, 3.51, 9.34], [7.98, 5.63, 2.24], [8.59, 1.56, 1.5], [1.8, 6.15, 5.9], [2.73, 3.86, 7.21], [4.45, 4.1, 8.72], [8.28, 5.52, 4.63], [3.74, 2.09, 5.9], [9.85, 3.76, 2.23], [6.78, 5.6, 9.28], [7.14, 5.8, 6.28], [8.01, 3.19, 0.71], [5.69, 0.75, 0.19], [8.54, 6.56, 7.51], [1.65, 8.29, 7.19], [1.44, 1.75, 6.82], [9.43, 0.74, 5.09]], "C": [[0.07, 1.13, 6.47], [1.1, 2.36, 0.04], [2.5, 5.44, 7.15], [9.87, 8.09, 9.2], [9.39, 9.03, 4.72], [1.35, 7.59, 8.57], [7.07, 0.19, 9.52], [7.23, 4.21, 6.55], [8.72, 7.97, 8.17], [8.15, 2.91, 9.0], [1.4, 4.94, 9.49], [5.66, 1.74, 1.41], [5.85, 2.14, 7.18], [8.68, 4.44, 1.5], [5.21, 7.93, 4.89], [6.02, 3.32, 6.39], [6.0, 8.27, 2.1], [0.76, 8.18, 4.68], [4.04, 5.81, 1.15], [8.41, 8.38, 5.77], [4.58, 1.48, 7.04], [6.33, 7.05, 9.88], [9.8, 2.09, 2.31], [8.86, 8.91, 7.09], [9.67, 0.62, 8.81], [2.25, 0.94, 7.93], [8.31, 6.78, 5.98], [1.27, 7.55, 5.94], [4.33, 0.45, 9.42], [4.53, 2.31, 4.61], [5.06, 3.5, 5.41], [6.09, 4.3, 3.4], [6.82, 2.93, 3.47], [9.88, 9.42, 9.84], [2.31, 2.82, 6.11], [8.15, 7.23, 1.83], [9.34, 0.31, 7.41], [8.3, 4.04, 5.36], [8.31, 5.43, 8.51], [4.99, 4.6, 4.47], [8.05, 1.44, 4.82], [8.07, 2.88, 4.38], [2.55, 9.55, 7.1], [1.5, 7.12, 1.77], [6.79, 0.86, 4.76], [3.31, 3.21, 8.63], [7.01, 5.53, 3.43], [5.28, 5.26, 8.64], [1.53, 3.99, 2.26], [6.87, 7.55, 1.2], [5.84, 1.73, 4.01], [5.83, 8.6, 7.23]], "H": [[6.51, 9.12, 2.58], [9.29, 3.92, 5.82], [0.8, 9.6, 0.64], [5.6, 4.3, 2.43], [0.51, 7.35, 4.02], [4.45, 8.65, 4.55], [8.23, 7.79, 2.76], [4.16, 6.42, 2.07], [1.9, 3.29, 5.22], [5.99, 6.31, 6.3], [4.59, 4.88, 1.31], [1.54, 8.77, 4.17], [2.1, 7.96, 9.3], [1.78, 5.52, 4.86], [6.75, 4.84, 0.33], [3.99, 4.68, 4.03], [3.92, 2.7, 3.79], [8.95, 9.0, 3.71], [0.38, 1.71, 4.49], [3.57, 0.16, 0.25], [5.18, 5.55, 4.96], [2.64, 9.81, 6.03], [2.18, 7.93, 1.5], [7.66, 1.08, 2.23], [9.32, 5.81, 4.07], [3.98, 7.22, 8.99], [1.86, 3.86, 3.3], [4.18, 0.38, 2.83], [5.02, 8.55, 1.7], [4.89, 2.49, 1.15], [1.46, 7.08, 2.85]], "Si": [[5.93, 7.05, 3.53], [7.14, 1.57, 8.3], [4.35, 9.67, 7.69], [4.12, 6.22, 7.55], [9.51, 5.23, 9.89], [9.76, 7.17, 0.9], [2.18, 5.45, 1.24], [6.63, 9.11, 5.62], [6.91, 8.44, 8.71]]}}, "density": {"method": "It's an input.", "g_per_cm3": 2.09}, "pressure": {"method": "The static pressure at that density, in r²SCAN+rVV10 by our DFT code.", "known_error": "It was within 1.5 GPa of VASP's in 19 films. It depends on the quench, and isn't a prediction of a deposited film's stress.", "gpa": 4.4}, "thermal_conductivity": {"method": "Calculated by the harmonic theory of Allen and Feldman, in r²SCAN+rVV10 without spin, by our plane-wave PAW DFT code. That relaxed the cell's atoms again at its volume, to 0.003 eV/Å, and found its force constants by perturbation theory, at 500 eV and the k-point (¼, ¼, ¼). They were interpolated to 4×4×4 wavevectors, with the long-ranged forces of the Born charges. A mode's diffusivity sums its couplings to the others by the heat flux, and we gave that sum's delta function a Gaussian's standard deviation of 2.2 meV, which is four spacings of the lower half of the modes. The modes have Bose–Einstein statistics, and the structure is frozen at every temperature. Anharmonicity, the long free paths of sound waves, any electrons' heat and a film's interfaces are left out.", "known_error": "It failed its check, and can read far too low. For 17 films of silicon nitride, silicon and carbon at room temperature, it gave a median 0.7 of the measured value, and 0.4 to 1.0 for eight in ten. It told them apart no better than one constant does. Hydrogenated silicon came out at a third of the measured value, and a bulk diamond-like carbon at under a tenth. Three carbon films read 0.8 to 1.5 at room temperature, and 0.4 to 0.9 at 100 K.", "cautions": ["Some of these results are doubtful; see the notes after them."], "at_300_k_w_per_m_k": 1.01, "along_x_y_and_z_at_300_k_w_per_m_k": [0.939, 1.19, 0.9], "by_temperature_w_per_m_k": {"100 K": 0.344, "150 K": 0.557, "200 K": 0.74, "250 K": 0.889, "300 K": 1.01, "400 K": 1.18, "500 K": 1.29, "600 K": 1.36}, "notes_on_the_results": {"cautions": ["In this cell, halving or doubling the Gaussian changes the value at 100 K by 16%."]}}, "dielectric_response": {"method": "Perturbation theory in r²SCAN+rVV10 by our DFT code, on a shifted 2×2×2 mesh, with the ions' part from the harmonic modes at Γ. One soft mode can dominate that part in a cell.", "known_error": "These weren't checked against measurements, and defect levels in a quenched cell's gap can inflate them. In 16 cells the electronic constant was a median 7% above that of a method in VASP, and the static one 11%.", "electronic_dielectric_constant": 9.34, "static_dielectric_constant": 13.9, "mean_born_charges_e": {"B": 1.45, "C": -1.12, "H": -0.11, "Si": 2.19}}, "run_times": ["r²SCAN+rVV10 relaxation, perturbation theory with a field and Allen–Feldman sums in our DFT code (121 atoms): 639 s on 16 vCPUs (AMD EPYC)."]}